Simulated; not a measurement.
{"formula": "C9H6N3O7Tb", "space_group": "P-1", "property": "relaxed structure and formation energy", "method": {"name": "r²SCAN+rVV10", "program": "our DFT code", "known_error": "On molecular and organic crystals with hydrogen in our tests, none with a Hubbard U, it put 14 formation energies 0.1 eV per atom below their measured enthalpies, and made volumes 5% too small, on average. Its competing phases and elements may have used any of our builds. Put on one zero, their energies agreed within 0.13 meV per atom in nine of ten, but about one magnetic run in fifty ended in another state."}, "notes": ["The hull is built from a list of measured and predicted phases of these elements, in the same method. Most of those were relaxed by a learned potential and then loosely by DFT, which in a few left the potential's cell as it was.", "The formation energy leaves out zero-point energy, which matters with so much hydrogen, and in our tests those of compounds rich in N–H bonds lay 0.06 to 0.19 eV per atom below their measured enthalpies.", "An organic compound can lie far above the hull and still keep, since its bonds change only over high barriers.", "The groups are judged by their atoms' distances, and leave out bonds to metals.", "A label such as C1 counts that element's sites, in the structure's order.", "Our list of phases has no other structure of this formula, so none was compared.", "Tb is calculated as trivalent, with its 4f electrons held in the core, so their moment and levels are left out. Its PAW file is pslibrary's, regenerated with an added f projector that was set by agreement with VASP.", "Holding 4f in the core leaves false steps in formation energy from one lanthanide to the next. In our tests against measurement, and relative to La₂O₃, the sesquioxides in plain r²SCAN are bound too weakly by 0.4 eV for each Pr, 0.25 for Nd and 0.1 for Sm, and too strongly by up to 0.1 for Tb to Er and 0.2 for Tm. Gd's and Lu's, with 4f in the valence, are 0.15 and 0.2 too weak on that scale. The steps are smaller in alloys. The energy above the hull mostly cancels these steps. A frozen 4f shell overstates the lanthanides' contraction. In our r²SCAN tests against measured cells, insulators' volumes were typically 2% too large with Pr or Nd and 1 to 2% too small with Dy to Tm, against 0.5% too large with Y, La or Lu. Tb's filled 4f level can really lie above the anions' bands, and narrow the gap greatly. Tb₂O₃'s measured optical gap is 3.8 eV (quoted by Gillen et al., arXiv:1208.0503), while in our test HSE06 gave 5.1 with Tb's 4f shell frozen.", "The gap in r²SCAN+rVV10 is usually too narrow, unless a real 4f level lies inside it."], "values": {"formation_energy_eV_per_atom": -0.847, "energy_above_hull_meV_per_atom": 175, "band_gap_eV": 2.39, "gap_is_direct": false, "least_direct_gap_eV": 2.4, "density_g_per_cm3": 2.7, "volume_Å3_per_atom": 10.12, "magnetic_order_without_4f_moments": "none", "covalent_groups_of_non_metals_per_formula_unit": {"C7H4N3O2": 1, "C2O4": 1, "H2O": 1}, "dimensions_of_bonding": 2, "is_polar": false, "nearest_neighbours_Å": {"O–H": 0.98, "N–H": 1.03, "C–H": 1.08, "C–O": 1.25, "C–N": 1.31, "C–C": 1.38, "Tb–O": 2.32}, "neighbours": {"Tb": "7 O at 2.32 to 2.39 Å and 1 N at 2.55 Å", "C1 and C3": "1 O at 1.25 to 1.30 Å, 1 N at 1.31 to 1.35 Å and 1 C at 1.45 Å", "C2 and C9": "2 O at 1.25 to 1.26 Å (126° apart) and 1 C at 1.54 to 1.55 Å", "C4": "1 N at 1.35 Å and 2 C at 1.40 and 1.45 Å", "C5": "3 C (2 at 1.40 and 1 at 1.45 Å)", "C6 and C8": "1 H at 1.08 to 1.09 Å and 2 C at 1.38 to 1.40 Å (C–C–C 118 to 119°)", "C7": "1 H at 1.09 Å, 1 N at 1.33 Å and 1 C at 1.40 Å (N–C–C 124°)", "O1": "1 C at 1.30 Å and 2 Tb at 2.35 and 2.36 Å", "O2, O4, O5 and O6": "1 C at 1.25 to 1.26 Å and 1 Tb at 2.32 to 2.37 Å", "O3": "1 C at 1.25 Å", "O7": "2 H at 0.98 Å (105° apart) and 1 Tb at 2.39 Å", "N1": "1 C at 1.31 Å and 1 N at 1.36 Å (C–N–N 118°)", "N2": "1 H at 1.03 Å, 1 C at 1.35 Å and 1 N at 1.36 Å (C–N–N 128°)", "N3": "2 C at 1.33 and 1.35 Å (118° apart) and 1 Tb at 2.55 Å", "H1": "1 N at 1.03 Å, facing 1 O at 1.81 Å (N–H···O 164°)", "H2, H3 and H6": "1 C at 1.08 to 1.09 Å", "H4 and H5": "1 O at 0.98 Å, facing 1 O at 1.82 to 1.84 Å (O–H···O 162 to 171°)"}, "shortest_distances_of_other_pairs_Å": {"Tb–Tb": 3.92}, "lowest_mixture_of_other_formulas": [{"formula": "NH4CH2O2N", "space_group": "Ibam", "share_of_atoms": 0.291, "formation_energy_eV_per_atom": -0.731, "structure_is_from": "the Materials Project"}, {"formula": "Tb2(CO3)3", "space_group": "I2_13", "share_of_atoms": 0.269, "formation_energy_eV_per_atom": -2.482, "structure_is_by_analogy": true}, {"formula": "C", "share_of_atoms": 0.248}, {"formula": "NH4HCO3", "space_group": "Pccn", "share_of_atoms": 0.144, "formation_energy_eV_per_atom": -0.965, "structure_is_from": "the Materials Project"}, {"formula": "N2", "space_group": "P4_2/mnm", "share_of_atoms": 0.048, "formation_energy_eV_per_atom": -0.047, "structure_is_from": "the Materials Project"}], "energy_above_that_mixture_meV_per_atom": 175}, "structure": {"cell": {"a": 7.009, "b": 7.76, "c": 10.14, "alpha": 92.12, "beta": 101.21, "gamma": 102.65}, "sites": [["Tb", "2i", 0.2145, 0.2069, 0.0776], ["C", "2i", 0.0549, 0.88, 0.2362], ["C", "2i", 0.0913, 0.5503, 0.9733], ["C", "2i", 0.1511, 0.752, 0.4905], ["C", "2i", 0.167, 0.0034, 0.35], ["C", "2i", 0.2112, 0.9411, 0.4773], ["C", "2i", 0.3051, 0.063, 0.588], ["C", "2i", 0.3125, 0.2901, 0.4347], ["C", "2i", 0.353, 0.2406, 0.5667], ["C", "2i", 0.4985, 0.0482, 0.9347], ["O", "2i", 0.008, 0.9407, 0.1193], ["O", "2i", 0.0716, 0.6833, 0.9107], ["O", "2i", 0.1841, 0.6807, 0.5989], ["O", "2i", 0.2459, 0.4896, 0.9978], ["O", "2i", 0.4058, 0.1694, 0.9209], ["O", "2i", 0.4119, 0.0043, 0.1488], ["O", "2i", 0.4719, 0.6094, 0.8071], ["N", "2i", -0.0003, 0.7109, 0.2504], ["N", "2i", 0.052, 0.6542, 0.3745], ["N", "2i", 0.2225, 0.1758, 0.3282], ["H", "2i", -0.0139, 0.523, 0.3805], ["H", "2i", 0.339, 0.0183, 0.6877], ["H", "2i", 0.3536, 0.4279, 0.4136], ["H", "2i", 0.3783, 0.6591, 0.7439], ["H", "2i", 0.3953, 0.5547, 0.8726], ["H", "2i", 0.4194, 0.3396, 0.651]], "relaxed_in": "r²SCAN+rVV10", "before_relaxation": {"source": "a measured one from the Crystallography Open Database", "space_group": "P-1", "cell": {"a": 7.12, "b": 7.837, "c": 10.295, "alpha": 91.2, "beta": 102.33, "gamma": 102.16}, "sites": [["Tb", "2i", 0.2145, 0.2043, 0.0748], ["C", "2i", 0.0581, 0.8788, 0.2369], ["C", "2i", 0.0871, 0.5507, 0.9724], ["C", "2i", 0.1465, 0.7517, 0.4894], ["C", "2i", 0.168, 0.0017, 0.3483], ["C", "2i", 0.2095, 0.9377, 0.4757], ["C", "2i", 0.3026, 0.0591, 0.5844], ["C", "2i", 0.3163, 0.2836, 0.4306], ["C", "2i", 0.3549, 0.233, 0.5617], ["C", "2i", 0.4962, 0.0498, 0.9354], ["O", "2i", 0.0127, 0.9423, 0.1187], ["O", "2i", 0.0667, 0.6836, 0.9119], ["O", "2i", 0.1775, 0.6806, 0.5984], ["O", "2i", 0.2406, 0.488, 0.9957], ["O", "2i", 0.403, 0.1681, 0.92], ["O", "2i", 0.414, 0.0023, 0.1461], ["O", "2i", 0.4722, 0.6135, 0.8096], ["N", "2i", 0.0006, 0.713, 0.2494], ["N", "2i", 0.05, 0.6563, 0.3756], ["N", "2i", 0.2267, 0.1716, 0.3248], ["H", "2i", 0.0146, 0.5455, 0.3823], ["H", "2i", 0.3285, 0.0224, 0.6705], ["H", "2i", 0.3551, 0.4014, 0.4164], ["H", "2i", 0.398, 0.658, 0.751], ["H", "2i", 0.406, 0.549, 0.856], ["H", "2i", 0.4151, 0.316, 0.6323]]}}, "measured": ["Measured at 102 K: a = 7.120 Å, b = 7.837 Å, c = 10.295 Å, α = 91.20°, β = 102.33° and γ = 102.16° (Ahmad et al., CrystEngComm, 2014; COD 7215074). The relaxed volume is 3.9% smaller. In the measured cell, the relaxed fractional coordinates put every atom but H within 0.09 Å of its measured place, and every H within 0.26 Å. A measured place of H is often rough, above all where it was found with X-rays, which hardly see H and put it too near the atom that it is bonded to."], "notes_on_the_results": {"notes": ["DFT reaches this structure both by itself and after a learned potential has taken the relaxation's first steps. No distortion of lower symmetry was looked for, except any that an order of spins or orbitals brings, so the crystal may be unstable against one.", "Through its 7 O and 1 N, Tb shares an edge with 1 Tb. That count leaves out C.", "The strongest bonds, judged by their lengths, form layers, and the shortest contact between those is O–H at 1.81 Å. Between atoms other than H it is O–O at 2.78 Å.", "The formation energy is relative to hcp Tb (taken without spin, though weak 5d moments would lower that metal by about 20 meV per atom in r²SCAN with 4f frozen), graphite, O₂ molecules, N₂ molecules and H₂ molecules.", "No moments survive from a start with parallel spins.", "The band gap is indirect, from the zone-boundary point k = (0, 0.5, 0) to Γ. The least direct gap lies at Γ. Here k is in the reciprocal axes of the conventional cell."]}, "run_times": {"relaxation_and_ground_state": ["The learned potential PET-OMat, first guess at the structure, which DFT may not use (52 atoms): 40 s on 4 vCPUs (AMD EPYC).", "Our DFT code, r²SCAN+rVV10 single point, 2 runs (52 atoms, spin-polarised): 15 s (24 k-points) and 39 s (18 k-points) on 16 vCPUs.", "Our DFT code, r²SCAN+rVV10 relaxation, 5 runs (52 atoms): from 11 s (12 k-points, 3 steps) to 34 s (18 k-points, 13 steps) on 16 vCPUs (AMD EPYC), summing to 1.7 min.", "Our DFT code, r²SCAN+rVV10 single point with band energies, 2 runs (52 atoms, 24 k-points): 13 s (bands at 23 k-points) and 25 s (bands at 106 k-points) on 16 vCPUs (AMD EPYC).", "Together these used 54 vCPU-minutes."]}}